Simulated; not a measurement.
{"material": "amorphous Si₉₅Al₅ oxynitride with 44% N", "nominal_atomic_percent": {"Al": 1.91, "N": 27.2, "O": 34.62, "Si": 36.28}, "how_its_cells_were_made": "The learned potential PET-MAD-S 1.6 cooled 6 melts of about 100 atoms (starting temperature 3900 to 4300 K) at 86 to 95 K/ps, with its pressure corrected to DFT's, to 45% of their starting temperature, and then to 300 K in a few ps. VASP, in r²SCAN+rVV10 without spin, then relaxed each glass's atoms and volume at 0 K. Springs kept the hot anions from pairing. So fast a quench leaves more disorder than a real glass has, and the composition may really crystallise or unmix.", "cell": "Number 2 of 6. One cell's values scatter about the glass's.", "atoms_in_the_cell": {"Al": 2, "N": 26, "O": 34, "Si": 35}, "structure": {"method": "A learned potential's quench, last relaxed in r²SCAN+rVV10 by our DFT code.", "cubic_cell_side_angstrom": 10.95, "positions_angstrom": {"Al": [[2.95, 1.01, 4.88], [3.13, 0.35, 8.99]], "N": [[7.11, 8.62, 1.46], [9.66, 7.36, 0.44], [8.34, 6.46, 7.68], [4.18, 8.89, 6.36], [2.94, 5.05, 0.73], [0.18, 7.09, 2.97], [10.42, 1.68, 2.37], [2.14, 10.63, 5.77], [1.6, 8.97, 7.8], [7.09, 6.69, 10.36], [8.83, 5.37, 2.23], [8.63, 10.95, 0.83], [4.23, 6.24, 5.85], [1.06, 1.51, 4.3], [9.25, 5.1, 9.62], [4.92, 8.29, 3.72], [0.15, 10.07, 3.8], [6.03, 10.46, 10.55], [3.44, 9.58, 9.71], [5.1, 6.57, 1.53], [0.96, 4.13, 2.8], [4.44, 9.33, 1.48], [0.26, 5.4, 0.63], [8.28, 9.17, 9.92], [3.95, 0.12, 3.61], [2.72, 6.11, 3.4]], "O": [[6.65, 7.51, 5.66], [4.07, 2.03, 5.67], [4.69, 4.01, 7.53], [10.13, 1.31, 10.5], [2.46, 7.14, 10.04], [1.55, 0.71, 8.47], [4.08, 2.06, 1.94], [0.07, 6.58, 8.84], [9.97, 3.46, 4.59], [2.28, 8.9, 2.88], [6.28, 9.51, 7.94], [3.54, 0.78, 10.77], [4.38, 0.38, 7.85], [4.55, 4.61, 3.36], [10.57, 10.08, 9.28], [8.89, 5.95, 5.15], [6.74, 4.94, 6.13], [1.82, 0.44, 1.75], [1.53, 8.13, 5.21], [4.79, 5.64, 9.96], [5.92, 0.06, 5.81], [2.76, 5.27, 8.44], [8.1, 0.43, 8.98], [8.4, 2.78, 1.11], [1.79, 2.75, 0.57], [6.53, 4.45, 0.77], [6.91, 4.35, 8.69], [10.25, 4.59, 6.99], [2.8, 4.33, 5.71], [10.66, 10.8, 6.64], [0.55, 5.52, 5.05], [5.97, 1.99, 3.99], [6.56, 2.44, 6.64], [6.28, 0.38, 2.1]], "Si": [[2.44, 9.06, 6.25], [3.78, 9.49, 3.05], [10.08, 4.87, 5.4], [5.87, 5.85, 0.2], [5.11, 1.14, 2.89], [3.62, 5.23, 4.59], [7.63, 6.3, 6.13], [8.07, 7.97, 0.11], [1.42, 4.27, 1.12], [6.27, 3.9, 7.26], [5.63, 1.65, 5.56], [0.07, 2.83, 3.53], [1.09, 5.72, 3.55], [9.84, 5.68, 8.09], [7.06, 10.36, 1.05], [3.83, 5.58, 2.16], [7.08, 10.11, 9.21], [0.61, 0.49, 2.84], [5.03, 7.71, 5.37], [10.1, 6.36, 1.77], [9.4, 1.5, 0.99], [8.01, 4.29, 1.37], [3.57, 5.02, 7.01], [2.79, 1.57, 1.06], [0.56, 10.46, 8.05], [2.42, 8.47, 9.16], [7.73, 5.68, 9.12], [5.58, 8.12, 2.09], [0.95, 8.5, 3.69], [10.38, 6.18, 10.34], [3.19, 5.67, 10.02], [0.58, 0.02, 5.28], [5.16, 10.21, 7.01], [9.26, 10.79, 10.06], [4.44, 10.12, 0.0]]}}, "density": {"method": "The volume that VASP's r²SCAN+rVV10 gave after the learned potential's quench.", "known_error": "It was 4% from the measured density (root mean square) in 45 oxide glasses and dense films.", "g_per_cm3": 2.46}, "thermal_conductivity": {"method": "Calculated by the harmonic theory of Allen and Feldman, in r²SCAN+rVV10 without spin, by our plane-wave PAW DFT code. That relaxed the cell's atoms again at its volume, to 0.003 eV/Å, and found its force constants by perturbation theory, at 500 eV and Γ. They were interpolated to 4×4×4 wavevectors, with the long-ranged forces of the Born charges. A mode's diffusivity sums its couplings to the others by the heat flux, and we gave that sum's delta function a Gaussian's standard deviation of 1.8 meV, which is four spacings of the lower half of the modes. The modes have Bose–Einstein statistics, and the structure is frozen at every temperature. Anharmonicity, the long free paths of sound waves, any electrons' heat and a film's interfaces are left out.", "known_error": "It usually reads low, and it failed its check on films. For about 55 bulk oxide glasses at room temperature, it gave a median 0.8 of the measured value, and 0.65 to 1.1 for eight in ten. About a quarter of those were measured as diffusivities, which we multiplied by our own heat capacities. For 19 oxide and nitride films the median was 0.8 too, but that range was 0.5 to 1.6, and it predicted the changes between one laboratory's films no better than assuming none. In–Zn and In–Ga–Zn oxides read 0.45 to 0.75, and no oxide of Hf or Zr could be checked. Other temperatures are nearly unchecked, and the cold values can be much lower still, as Si₃N₄'s was at 100 K.", "at_300_k_w_per_m_k": 0.909, "along_x_y_and_z_at_300_k_w_per_m_k": [0.895, 0.74, 1.09], "by_temperature_w_per_m_k": {"100 K": 0.373, "150 K": 0.564, "200 K": 0.71, "250 K": 0.822, "300 K": 0.909, "400 K": 1.03, "500 K": 1.11, "600 K": 1.16}}, "dielectric_response": {"method": "Perturbation theory in r²SCAN+rVV10 by our DFT code, on a shifted 2×2×2 mesh, with the ions' part from the harmonic modes at Γ. One soft mode can dominate that part in a cell.", "known_error": "These weren't themselves checked against measurements. In 356 oxide cells both constants were a median 2% above those of a method in VASP, whose static constant erred by about 25% against measured oxides. That one was 1.6 to 1.8 times too high for five of nine films with much La or Zr, and only 0.4 to 0.6 of the four highest measured constants, those of Nb₂O₅, SrTa₂O₆, LaLuO₃ and a bismuth borate.", "electronic_dielectric_constant": 2.77, "static_dielectric_constant": 5.02, "mean_born_charges_e": {"Al": 2.48, "N": -2.09, "O": -1.7, "Si": 3.06}}, "run_times": ["r²SCAN+rVV10 relaxation, perturbation theory with a field and Allen–Feldman sums in our DFT code (97 atoms): 336 s on 16 vCPUs (AMD EPYC)."]}